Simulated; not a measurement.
{"formula": "MgGa2Sn", "space_group": "P4/mmm", "property": "orbital make-up of the electronic states", "method": {"name": "r²SCAN, with Löwdin's projections of the states", "program": "our DFT code", "known_error": "In our tests on 61 crystals, our DFT code and VASP agreed within 0.05 eV on a centre and 1 point on a share nine times in ten, but another choice of orbitals often changes a share by 10 to 60% of itself, and typically moves a centre by 0.1 eV, or by 0.3 for an early metal's d and 0.7 for a metal's p."}, "notes": ["Our DFT code projects the states on free atoms' orbitals, made orthogonal by Löwdin's method, and our own script averages over energy, so counts and shares are approximate.", "A shell's centre is the mean energy of the middle 80% of its filled states, over all its element's atoms, and its marks are the means around their 10% and 90% points. Its count includes its share of the bonds, so a formally empty shell has one too.", "Energies are from the Fermi level, and states are counted down to −17 eV. A shell may have gaps between its marks, so its centre is a mean and needn't be a level. Weight in a distant band can pull a mark far out, and the centre too.", "Densities of states are of both spins, and are converged to about 5%, except beside narrow peaks and in dips. Those at the Fermi level are averaged over about 0.1 eV, so beside a steep edge they take in its tail.", "The rest of the states lies in shells that aren't named, such as most elements' outer s, or in no orbital, as between the atoms. Most metals' empty p shells aren't projected on, so their neighbours' counts and shares take in part of that weight.", "These states are calculated without spin–orbit coupling, which would split Sn 5p.", "The remaining notes are on the crystal's structure and ground state.", "r²SCAN puts grey tin, the reference for Sn, about 0.1 eV per atom too far below white tin, the metal (against the real difference in Mehl et al., arXiv:2010.07168). So a metal's formation energy can be about 0.1 eV too high for each Sn atom, as our fit to measured intermetallics also finds, with a wide scatter. That changes its energy above the hull only where elemental Sn is a competing phase."], "values": {"filled_shells": {"Ga 4s": {"electrons_per_atom": 1.5, "centre_eV": -5.39, "lower_mark_eV": -9.5, "upper_mark_eV": -1.1}, "Ga 4p": {"electrons_per_atom": 2.1, "centre_eV": -3.77, "lower_mark_eV": -8.8, "upper_mark_eV": -0.7}, "Sn 5s": {"electrons_per_atom": 1.5, "centre_eV": -6.97, "lower_mark_eV": -10.3, "upper_mark_eV": -1.9}, "Sn 5p": {"electrons_per_atom": 2.7, "centre_eV": -3.63, "lower_mark_eV": -7.9, "upper_mark_eV": -0.7}}, "states_at_the_fermi_level_per_eV_per_atom": 0.38, "mean_states_per_eV_per_atom_in_ranges_from_the_fermi_level": {"−1.5 to 0 eV": 0.37, "−0.3 to 0 eV": 0.42, "0 to 0.3 eV": 0.39, "0 to 1.5 eV": 0.38}, "shares_at_the_fermi_level_percent": {"Ga 4p": 40, "Sn 5p": 25, "Ga 4s": 17, "Sn 5s": 5, "the rest": 13}, "states_at_the_fermi_level_per_eV_per_atom_of_its_element": {"Ga 4s": 0.13, "Ga 4p": 0.31, "Sn 5s": 0.082, "Sn 5p": 0.38}}, "structure": {"cell": {"a": 4.447, "c": 4.157}, "sites": [["Mg", "1a", 0, 0, 0], ["Ga", "2e", 0, 0.5, 0.5], ["Sn", "1c", 0.5, 0.5, 0]], "relaxed_in": "r²SCAN", "starting_structure": "a calculated one from the Alexandria database"}, "ground_state": {"method": "r²SCAN", "program": "our DFT code", "energy_above_hull_meV_per_atom": 146, "magnetic_order": "none"}, "notes_on_the_results": {"notes": ["Within 1.5 eV of the Fermi level the density of states, per eV and atom and averaged over about 0.1 eV, is highest (0.49) at +0.75 eV. Within 1.5 eV of the Fermi level it is lowest (0.31) at −0.75 eV."]}, "run_times": {"this_property": ["Our DFT code, r²SCAN single point with density of states (4 atoms, 576 k-points, 3,600-point k-mesh for the density of states): 20 s on 4 vCPUs (AMD EPYC)."]}}